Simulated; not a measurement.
{"material": "amorphous SiO₂/largely crystalline HfO₂ with an oxide layer of 75% Ta and 25% Sn", "family": "dipole layers between amorphous silica and largely crystalline hafnia", "design": {"dopant": "Ta", "codopant": "Sn", "share": 25}, "added_cations_1e14_per_cm2": {"Sn": 1.81, "Ta": 5.44}, "method": "Learned potentials made this structure. NEP89 quenched the two films, and PET-MAD relaxed them, and then, with every mass set to 25 u, melted the middle of the stack at 5000 K, held it at 3200 K for 4.5 ps, cooled it to 1400 K in 9 ps and then to 100 K, and relaxed it. r²SCAN at 500 eV (PAW, Γ point, dipole correction) then relaxed it for up to 12 steps, towards 0.12 eV/Å. Atoms tagged 0 stayed where the potentials put them, and those tagged 2 moved as one body. The undoped stacks' and crystalline oxides' values were calculated beforehand in the DFT code, with the same PAW files. A threshold shift is the vacuum step of a blank, which is the same stack with a layer of HfO₂, less this stack's.", "check_against_measurements": "This method missed its check: for six elements, differences between mean shifts were 0.32 V off, where 0.25 was allowed and predicting no change gives 0.44. That supports a large change's direction, and not its size. The other quantities are unchecked. No measured shift was compared for Sn.", "limits": "There is no silicon channel, gate metal or fixed charge, and the layer was put at the interface by hand. The potentials have no explicit long-range electrostatics. PET-MAD's energies favour large dipoles more than r²SCAN's do, so it probably exaggerates differences between layers. The slab's free faces can set its gap. The melt's height is fixed by an assumed volume for each oxide, which the added thickness mostly repeats.", "note": "This is one small glass. Its step scatters from glass to glass by 0.6 to 1.2 V, depending on the layer, so only the mean of many is a prediction. A state's shares are as the DFT code divides it among the atoms, and another division would give other shares.", "zero_of_the_shifts": "The blank only adds HfO₂ to HfO₂, which should shift nothing, yet its vacuum step lies 0.26 ± 0.05 V from that of the stack with no layer, for an unknown cause. So the zero of these shifts is unsure by about that much, and those from the blank were mostly more negative than the measured ones. This layer's mean shift is negative from the blank and positive from the stack with no layer, so the calculation doesn't show which way it moves a threshold.", "threshold_shift_of_all_cells_V": {"mean": -0.155, "standard_error": 0.073, "cells": 118, "mean_from_the_stack_with_no_layer": 0.145}, "r2SCAN": {"vacuum_step_hafnia_less_silica_eV": -1.295, "slab_gap_eV": 4.082, "highest_filled_state_shares": {"O": 0.95, "Si": 0.0, "Hf": 0.03, "Ta": 0.02, "Sn": 0.0}, "lowest_empty_state_shares": {"O": 0.37, "Si": 0.01, "Hf": 0.02, "Ta": 0.58, "Sn": 0.03}, "threshold_shift_V": -0.496, "largest_force_left_eV_per_angstrom": 0.1, "dopants": {"Sn": {"effective_coordination_number": 4.9, "oxygen_bond_angstrom": 2.003, "share_of_its_oxygens_on_Si": 0.3, "share_of_its_oxygens_on_Hf": 0.7}, "Ta": {"effective_coordination_number": 4.71, "oxygen_bond_angstrom": 1.923, "share_of_its_oxygens_on_Si": 0.32, "share_of_its_oxygens_on_Hf": 0.45}}, "Si_O_Si_bridges": 42, "oxygens_on_one_Si": 12, "O_O_bonds": 0}, "structure_from_the_learned_potentials": {"cell_angstrom": [10.5, 10.5, 30.0], "elements": "O O Si O Si O Si O O O O Si O Si O O Si O O O O O O Si O O O O Si O O O Si Si Si O O Si O O Si O Si O O Si Si O O Si O Si Si O Si Si O O O O O O O O O O O Si O O Si Si Hf O O Hf O Hf Hf O O O O O O Hf O Hf O O O O O Hf Hf O Hf Hf O O Hf Hf O O Hf Hf Hf O O Hf O Hf O O O O O O Hf Hf O O O Hf O Hf O O O O O O O O O O O O Hf O O O Hf Hf O O Ta O O O Ta O Sn Ta O Sn O Ta O O O Ta O O O O Ta O O O O", "tags": "111000110001001010101111110011110111101001001100010100001011100110110101222222112212222211212222122111211211212111222212121211211121111121121121111111111111111111111111111", "positions_angstrom": [[8.419, 4.263, 10.305], [3.043, 5.416, 10.066], [1.543, 5.783, 10.477], [10.055, 2.446, 9.101], [4.059, 4.326, 6.151], [10.076, 6.903, 7.943], [3.274, 8.669, 13.162], [8.246, 1.24, 12.472], [9.13, 8.247, 6.064], [6.52, 6.773, 7.906], [8.006, 0.011, 5.996], [5.089, 9.66, 10.784], [5.602, 4.932, 6.085], [1.937, 6.441, 5.843], [1.268, 7.305, 9.895], [5.473, 0.71, 6.733], [7.961, 4.996, 15.258], [7.048, 4.171, 8.138], [6.964, 6.19, 14.742], [9.766, 10.467, 7.849], [9.125, 0.324, 10.267], [5.488, 8.322, 9.941], [4.36, 0.279, 9.902], [3.299, 1.436, 9.596], [5.51, 4.769, 9.877], [9.158, 6.616, 11.99], [3.003, 5.303, 5.305], [2.064, 6.485, 7.468], [9.328, 0.209, 11.852], [7.723, 8.801, 15.193], [3.816, 2.932, 9.83], [5.659, 9.675, 14.344], [3.913, 1.186, 6.577], [8.19, 7.844, 11.62], [6.911, 3.9, 9.738], [6.408, 10.453, 11.313], [1.345, 5.745, 12.066], [9.46, 9.825, 6.359], [7.305, 3.682, 14.538], [7.665, 1.368, 8.191], [1.809, 9.397, 6.1], [8.012, 7.812, 10.002], [6.841, 5.403, 7.082], [6.835, 9.361, 8.109], [9.129, 9.118, 12.168], [9.943, 3.682, 10.166], [6.793, 7.977, 8.965], [0.389, 10.054, 5.575], [3.007, 0.001, 5.868], [6.772, 1.46, 11.792], [3.948, 2.685, 5.859], [4.006, 4.427, 9.255], [1.074, 7.456, 8.304], [0.328, 6.162, 5.538], [9.141, 1.09, 8.865], [9.542, 6.713, 6.416], [2.617, 6.403, 18.891], [3.537, 4.511, 7.632], [6.674, 2.473, 10.512], [2.307, 1.91, 15.776], [0.478, 4.824, 9.711], [3.166, 1.264, 8.023], [1.465, 8.93, 7.663], [0.072, 3.03, 11.522], [4.086, 9.417, 11.996], [2.218, 7.992, 5.338], [0.303, 0.605, 12.38], [6.094, 2.639, 14.492], [8.254, 5.712, 6.303], [1.958, 1.313, 10.503], [6.946, 0.243, 7.239], [1.158, 1.86, 11.801], [9.825, 8.746, 24.258], [2.821, 2.249, 22.689], [8.07, 4.653, 24.684], [8.073, 0.839, 23.169], [9.819, 2.251, 22.686], [4.572, 0.839, 23.172], [4.59, 5.054, 19.343], [6.392, 6.379, 18.99], [2.821, 7.497, 22.672], [1.073, 9.891, 24.69], [2.985, 9.629, 14.468], [8.076, 9.895, 24.69], [9.823, 4.97, 22.87], [6.323, 8.748, 24.262], [6.321, 10.224, 22.88], [1.074, 6.085, 23.152], [1.963, 9.628, 17.604], [4.606, 3.682, 20.923], [4.569, 9.894, 24.695], [1.142, 6.243, 21.026], [9.828, 7.497, 22.67], [2.823, 3.502, 24.27], [6.322, 3.506, 24.266], [8.07, 2.209, 24.642], [2.909, 2.46, 20.545], [9.821, 3.503, 24.268], [9.824, 10.224, 22.874], [9.5, 5.252, 14.868], [4.604, 10.311, 19.065], [7.809, 10.351, 19.075], [4.574, 2.207, 24.646], [0.831, 3.379, 20.36], [6.459, 7.622, 20.542], [1.073, 0.838, 23.168], [7.847, 4.997, 18.804], [7.935, 4.844, 16.878], [1.072, 7.449, 24.628], [9.785, 7.301, 20.555], [1.073, 4.647, 24.686], [1.161, 4.981, 19.182], [2.876, 1.204, 18.962], [6.027, 9.5, 20.311], [6.323, 4.97, 22.864], [8.075, 7.455, 24.624], [6.318, 2.25, 22.685], [2.824, 4.967, 22.872], [2.756, 7.678, 20.466], [8.073, 6.088, 23.15], [4.441, 5.439, 17.304], [4.574, 4.652, 24.686], [9.718, 5.826, 19.224], [2.822, 8.746, 24.26], [0.789, 8.556, 20.052], [0.508, 6.077, 15.95], [1.068, 2.204, 24.643], [4.591, 1.167, 20.957], [8.001, 6.302, 21.096], [8.361, 8.566, 19.886], [6.325, 7.5, 22.672], [9.865, 0.679, 19.126], [1.117, 1.031, 21.086], [6.305, 9.504, 17.87], [8.021, 1.008, 21.004], [8.413, 10.322, 16.998], [4.576, 7.454, 24.624], [2.927, 3.906, 19.11], [6.284, 2.47, 20.514], [2.822, 10.222, 22.876], [10.021, 7.713, 17.091], [3.04, 9.611, 20.329], [4.573, 6.086, 23.151], [1.316, 10.372, 19.372], [6.263, 1.22, 18.955], [1.825, 8.424, 12.54], [3.846, 7.156, 17.138], [4.321, 0.024, 16.728], [0.476, 10.258, 15.619], [10.344, 7.763, 14.604], [6.037, 7.762, 14.224], [8.3, 3.406, 20.084], [0.31, 7.265, 12.785], [2.752, 3.218, 14.542], [6.822, 7.832, 12.453], [9.779, 2.13, 20.585], [4.189, 8.213, 18.727], [6.349, 10.137, 16.065], [5.222, 7.876, 16.067], [1.842, 4.734, 14.852], [4.558, 6.542, 20.929], [9.547, 9.066, 15.962], [2.215, 2.43, 12.918], [2.269, 7.14, 16.145], [0.638, 4.74, 17.337], [4.241, 7.414, 13.591], [2.461, 10.487, 16.029], [6.412, 1.485, 15.596], [6.144, 3.851, 18.975], [4.616, 3.368, 14.738], [5.868, 2.046, 12.99]]}, "structure_after_r2SCAN": {"cell_angstrom": [10.5, 10.5, 30.0], "elements": "O O Si O Si O Si O O O O Si O Si O O Si O O O O O O Si O O O O Si O O O Si Si Si O O Si O O Si O Si O O Si Si O O Si O Si Si O Si Si O O O O O O O O O O O Si O O Si Si Hf O O Hf O Hf Hf O O O O O O Hf O Hf O O O O O Hf Hf O Hf Hf O O Hf Hf O O Hf Hf Hf O O Hf O Hf O O O O O O Hf Hf O O O Hf O Hf O O O O O O O O O O O O Hf O O O Hf Hf O O Ta O O O Ta O Sn Ta O Sn O Ta O O O Ta O O O O Ta O O O O", "tags": "111000110001001010101111110011110111101001001100010100001011100110110101222222112212222211212222122111211211212111222212121211211121111121121121111111111111111111111111111", "positions_angstrom": [[8.437, 4.26, 10.289], [3.079, 5.412, 10.05], [1.575, 5.754, 10.463], [10.055, 2.446, 9.101], [4.059, 4.326, 6.151], [10.076, 6.903, 7.943], [3.282, 8.572, 13.19], [8.253, 1.212, 12.485], [9.13, 8.247, 6.064], [6.52, 6.773, 7.906], [8.006, 0.011, 5.996], [5.076, 9.636, 10.81], [5.602, 4.932, 6.085], [1.937, 6.441, 5.843], [1.277, 7.275, 9.891], [5.473, 0.71, 6.733], [7.809, 4.761, 15.485], [7.048, 4.171, 8.138], [6.819, 5.901, 14.817], [9.766, 10.467, 7.849], [9.1, 0.309, 10.257], [5.489, 8.319, 9.942], [4.283, 0.24, 9.958], [3.293, 1.435, 9.6], [5.531, 4.771, 9.882], [9.266, 6.587, 11.902], [3.003, 5.303, 5.305], [2.064, 6.485, 7.468], [9.305, 0.167, 11.842], [7.675, 8.499, 15.203], [3.87, 2.916, 9.812], [5.609, 9.379, 14.384], [3.913, 1.186, 6.577], [8.223, 7.774, 11.614], [6.924, 3.893, 9.75], [6.395, 10.45, 11.306], [1.405, 5.656, 12.056], [9.46, 9.825, 6.359], [7.207, 3.371, 14.87], [7.665, 1.368, 8.191], [1.809, 9.397, 6.1], [8.005, 7.787, 10.002], [6.841, 5.403, 7.082], [6.835, 9.361, 8.109], [9.062, 9.092, 12.178], [9.957, 3.671, 10.173], [6.793, 7.977, 8.965], [0.389, 10.054, 5.575], [3.007, 0.001, 5.868], [6.769, 1.437, 11.84], [3.948, 2.685, 5.859], [4.034, 4.418, 9.251], [1.074, 7.456, 8.304], [0.328, 6.162, 5.538], [9.141, 1.09, 8.865], [9.542, 6.713, 6.416], [2.51, 6.141, 19.09], [3.537, 4.511, 7.632], [6.679, 2.498, 10.594], [2.104, 1.643, 15.846], [0.52, 4.78, 9.702], [3.166, 1.264, 8.023], [1.465, 8.93, 7.663], [0.05, 3.011, 11.543], [4.146, 9.329, 12.068], [2.218, 7.992, 5.338], [0.294, 0.546, 12.336], [6.018, 2.325, 14.666], [8.254, 5.712, 6.303], [1.942, 1.374, 10.49], [6.946, 0.243, 7.239], [1.132, 1.831, 11.813], [9.652, 8.51, 24.438], [2.649, 2.013, 22.869], [7.898, 4.417, 24.864], [7.901, 0.603, 23.349], [9.647, 2.015, 22.866], [4.4, 0.603, 23.352], [4.399, 4.826, 19.515], [6.207, 6.184, 19.175], [2.649, 7.26, 22.853], [0.9, 9.655, 24.87], [2.91, 9.48, 14.501], [7.904, 9.659, 24.87], [9.651, 4.733, 23.05], [6.151, 8.512, 24.442], [6.149, 9.987, 23.06], [0.902, 5.848, 23.332], [1.602, 9.508, 17.684], [4.42, 3.453, 21.102], [4.397, 9.658, 24.875], [0.974, 6.014, 21.201], [9.656, 7.261, 22.85], [2.651, 3.266, 24.451], [6.15, 3.269, 24.446], [7.898, 1.973, 24.822], [2.737, 2.217, 20.716], [9.649, 3.267, 24.448], [9.652, 9.987, 23.054], [9.354, 4.996, 15.117], [4.437, 10.1, 19.231], [7.646, 10.102, 19.245], [4.402, 1.971, 24.826], [0.652, 3.14, 20.491], [6.294, 7.394, 20.738], [0.9, 0.602, 23.348], [7.672, 4.804, 19.036], [7.722, 4.711, 17.106], [0.9, 7.212, 24.808], [9.631, 7.056, 20.724], [0.901, 4.411, 24.866], [1.021, 4.751, 19.32], [2.714, 0.96, 19.137], [5.864, 9.265, 20.47], [6.15, 4.734, 23.044], [7.903, 7.218, 24.804], [6.146, 2.014, 22.866], [2.652, 4.731, 23.052], [2.574, 7.434, 20.643], [7.901, 5.852, 23.33], [4.337, 5.252, 17.456], [4.402, 4.415, 24.866], [9.575, 5.593, 19.388], [2.65, 8.509, 24.44], [0.616, 8.304, 20.171], [0.464, 5.823, 16.026], [0.896, 1.968, 24.823], [4.419, 0.927, 21.131], [7.837, 6.049, 21.254], [8.19, 8.32, 20.057], [6.152, 7.264, 22.852], [9.667, 0.457, 19.29], [0.931, 0.793, 21.254], [6.126, 9.311, 18.031], [7.854, 0.764, 21.18], [8.286, 9.91, 17.115], [4.404, 7.218, 24.804], [2.769, 3.647, 19.266], [6.116, 2.244, 20.698], [2.65, 9.986, 23.057], [9.975, 7.394, 17.121], [2.854, 9.366, 20.476], [4.401, 5.85, 23.331], [1.132, 10.134, 19.517], [6.111, 1.001, 19.14], [1.858, 8.348, 12.482], [3.841, 6.987, 17.234], [4.089, -0.294, 16.856], [0.324, 9.952, 15.535], [10.339, 7.443, 14.631], [6.0, 7.508, 14.189], [8.133, 3.178, 20.3], [0.384, 7.161, 12.8], [2.668, 2.969, 14.669], [6.867, 7.612, 12.47], [9.607, 1.896, 20.766], [4.0, 8.031, 18.822], [6.301, 9.726, 16.177], [5.256, 7.712, 16.156], [1.82, 4.529, 14.955], [4.391, 6.326, 21.11], [9.477, 8.758, 16.013], [2.173, 2.317, 12.979], [2.251, 6.988, 16.28], [0.569, 4.544, 17.461], [4.18, 7.248, 13.602], [2.309, 10.238, 16.113], [6.296, 1.076, 15.68], [5.988, 3.646, 19.189], [4.527, 3.0, 14.929], [5.871, 1.913, 13.093]]}, "run_times": ["melt and quench of 2 cells with the learned potential PET-MAD, 64 runs (171 atoms): 2,475 to 5,397 s each on 4 vCPUs (AMD EPYC, Intel Xeon).", "r²SCAN relaxation, 128 runs (171 atoms): 139 to 2,448 s each on 16 vCPUs (AMD EPYC, Intel Xeon).", "HSE06 single point, 4 runs (171 atoms): 484 to 1,053 s each on 16 vCPUs (AMD EPYC, Intel Xeon)."]}